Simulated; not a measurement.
{"formula": "KCuSeBr6", "space_group": "C2", "property": "orbital make-up of the electronic states", "method": {"name": "r²SCAN+rVV10, with Löwdin's projections of the states", "program": "our DFT code", "known_error": "In our tests on 61 crystals, our DFT code and VASP agreed within 0.05 eV on a centre and 1 point on a share nine times in ten, but another choice of orbitals often changes a share by 10 to 60% of itself, and typically moves a centre by 0.1 eV, or by 0.3 for an early metal's d and 0.7 for a metal's p."}, "notes": ["Our DFT code projects the states on free atoms' orbitals, made orthogonal by Löwdin's method, and our own script averages over energy, so counts and shares are approximate.", "A shell's centre is the mean energy of the middle 80% of its filled states, over all its element's atoms, and its marks are the means around their 10% and 90% points. Its count includes its share of the bonds, so a formally empty shell has one too.", "Energies are from the valence-band top, and states are counted down to −12 eV, or −17 for K 3p, Se 4p and Br 4p. A shell may have gaps between its marks, so its centre is a mean and needn't be a level. Weight in a distant band can pull a mark far out, and the centre too.", "The shares of the highest filled and the lowest empty state are means over any states that are degenerate with them. Those within 0.3 eV can differ, since a flatter band nearby can outweigh that state.", "The rest of the states lies in shells that aren't named, such as most elements' outer s, or in no orbital, as between the atoms. Most metals' empty p shells aren't projected on, so their neighbours' counts and shares take in part of that weight.", "These states are calculated without spin–orbit coupling, which would split Br 4p and Se 4p.", "The remaining notes are on the crystal's structure and ground state.", "r²SCAN binds monovalent Cu in halides too weakly against divalent Cu and the metal, by 0.3 to 0.5 eV for each Cu atom in our tests against measurement. So it makes the real CuCl, CuBr and CuI unstable, and halides with less Cu too stable.", "r²SCAN+rVV10 puts Cu's and Ag's filled d levels too high, so such a compound's gap is typically 1 to 2 eV too narrow, and can close."], "structure": {"cell": {"a": 6.513, "b": 12.775, "c": 6.783, "beta": 98.48}, "sites": [["K", "2a", 0, 0, 0], ["Cu", "2b", 0, 0.4007, 0.5], ["Se", "2b", 0, 0.6921, 0.5], ["Br", "4c", 0.1548, 0.5329, 0.3038], ["Br", "4c", 0.2059, 0.8224, 0.3073], ["Br", "4c", 0.202, 0.2085, 0.2117]], "relaxed_in": "r²SCAN+rVV10", "starting_structure": "a calculated one from the Alexandria database"}, "values": {"filled_shells": {"K 3p": {"electrons_per_atom": 6.0, "centre_eV": -13.1, "lower_mark_eV": -13.2, "upper_mark_eV": -12.9}, "Cu 3d": {"electrons_per_atom": 9.7, "centre_eV": -0.9, "lower_mark_eV": -2.9, "upper_mark_eV": -0.1}, "Se 4p": {"electrons_per_atom": 3.3, "centre_eV": null, "lower_mark_eV": null, "upper_mark_eV": -3.3}, "Br 4p": {"electrons_per_atom": 5.4, "centre_eV": -2.46, "lower_mark_eV": -4.8, "upper_mark_eV": -0.9}}, "shares_within_0.3_eV_of_the_valence_band_top_percent": {"Cu 3d": 63, "Br 4p": 33, "Se 4p": 2, "the rest": 2}, "shares_within_0.3_eV_of_the_conduction_band_bottom_percent": {"Br 4p": 47, "Se 4p": 42, "Cu 3d": 4, "the rest": 6}, "shares_of_the_highest_filled_state_percent": {"Cu 3d": 62, "Br 4p": 35, "Se 4p": 1, "the rest": 2}, "shares_of_the_lowest_empty_state_percent": {"Br 4p": 44, "Se 4p": 43, "Cu 3d": 4, "the rest": 8}}, "ground_state": {"method": "r²SCAN+rVV10", "program": "our DFT code", "energy_above_hull_meV_per_atom": 109, "magnetic_order": "none"}, "notes_on_the_results": {"notes": ["Part of Se 4p lies far down, among the s bands, which pull its lower mark down to −10.6 eV, and can pull its centre too, which comes out at −5.56 eV, so neither is given as a value.", "The highest energy at which K 3p holds most of the states is −12.97 eV, with no empty range between that and the next filled states."]}, "run_times": {"this_property": ["Our DFT code, r²SCAN+rVV10 single point with density of states (9 atoms, 100 k-points, 900-point k-mesh for the density of states): 29 s on 16 vCPUs (AMD EPYC)."]}}